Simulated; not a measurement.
{"formula": "Cu2MgSiTe3S", "space_group": "Cm", "property": "infrared spectrum", "method": {"name": "r²SCAN+rVV10, from the harmonic vibrations at Γ and the Born charges, with the response to a field in r²SCAN", "program": "dft", "known_error": "In our tests of r²SCAN on 200 measured infrared and Raman lines of 41 crystals, half of the frequencies were within 1.6% and nine in ten within 7%, soft ones worst, but no intensity was compared with a measurement."}, "notes": ["By symmetry, the optical modes are 12A′ + 9A″, seen in both Raman and infrared spectra.", "Only a few kinds of bond are examined in naming a mode's motion, so it may also stretch others.", "The lines are at their harmonic, transverse frequencies. Stability away from Γ wasn't calculated. Intensities are areas, averaged over directions and for a mole of the formula as it's written. A relative one has the largest as 100. Brackets give the direction of the field that is absorbed. Only the main shares of the kinetic energy are given.", "The values leave out spin–orbit coupling.", "The remaining notes are on the crystal's structure and ground state.", "r²SCAN+rVV10 puts Cu's and Ag's filled d levels too high, so such a compound's gap is typically 0.6 to 1.1 eV too narrow, and can close."], "caution": "Some of these results are doubtful; see the notes after them.", "values": {"infrared_active_lines": 21, "strongest_line_cm-1": 434, "its_intensity_km_per_mol": 507, "total_intensity_km_per_mol": 1856, "highest_polar_longitudinal_frequency_cm-1": 452, "lines": [{"frequency_cm-1": 53, "symmetry": "A″ (∥ b)", "relative_intensity": 0, "raman_active": true, "kinetic_energy": "Te 61%, Cu 28%"}, {"frequency_cm-1": 60, "symmetry": "A′ (⊥ b)", "relative_intensity": 0, "raman_active": true, "kinetic_energy": "Te 61%, Cu 18%"}, {"frequency_cm-1": 70, "symmetry": "A″ (∥ b)", "relative_intensity": 0, "raman_active": true, "kinetic_energy": "Cu 67%, Te 30%"}, {"frequency_cm-1": 90, "symmetry": "A″ (∥ b)", "relative_intensity": 0, "raman_active": true, "kinetic_energy": "Te 59%, Cu 35%"}, {"frequency_cm-1": 94, "symmetry": "A′ (⊥ b)", "relative_intensity": 0, "raman_active": true, "kinetic_energy": "Te 44%, Cu 43%"}, {"frequency_cm-1": 101, "symmetry": "A′ (⊥ b)", "relative_intensity": 0, "raman_active": true, "kinetic_energy": "Te 64%, Mg 16%"}, {"frequency_cm-1": 134, "symmetry": "A′ (⊥ b)", "relative_intensity": 3, "raman_active": true, "kinetic_energy": "Cu 76%, Te 23%"}, {"frequency_cm-1": 149, "symmetry": "A″ (∥ b)", "relative_intensity": 1, "raman_active": true, "kinetic_energy": "Te 57%, Cu 39%"}, {"frequency_cm-1": 155, "symmetry": "A′ (⊥ b)", "relative_intensity": 1, "raman_active": true, "kinetic_energy": "Te 56%, Cu 39%"}, {"frequency_cm-1": 157, "symmetry": "A″ (∥ b)", "relative_intensity": 0, "raman_active": true, "kinetic_energy": "Cu 53%, Te 44%"}, {"frequency_cm-1": 164, "symmetry": "A″ (∥ b)", "relative_intensity": 2, "raman_active": true, "kinetic_energy": "Te 58%, Cu 41%"}, {"frequency_cm-1": 171, "symmetry": "A′ (⊥ b)", "relative_intensity": 5, "raman_active": true, "kinetic_energy": "Cu 58%, Te 42%"}, {"frequency_cm-1": 184, "symmetry": "A′ (⊥ b)", "relative_intensity": 3, "raman_active": true, "kinetic_energy": "Te 40%, S 27%, Mg 24%"}, {"frequency_cm-1": 231, "symmetry": "A′ (⊥ b)", "relative_intensity": 14, "raman_active": true, "kinetic_energy": "S 37%, Mg 28%, Si 16%"}, {"frequency_cm-1": 239, "symmetry": "A′ (⊥ b)", "relative_intensity": 22, "raman_active": true, "kinetic_energy": "Mg 56%, Te 20%"}, {"frequency_cm-1": 243, "symmetry": "A″ (∥ b)", "relative_intensity": 54, "raman_active": true, "kinetic_energy": "Mg 86%"}, {"frequency_cm-1": 275, "symmetry": "A″ (∥ b)", "relative_intensity": 9, "raman_active": true, "kinetic_energy": "S 82%", "motion": "stretches Cu–S"}, {"frequency_cm-1": 317, "symmetry": "A′ (⊥ b)", "relative_intensity": 25, "raman_active": true, "kinetic_energy": "Mg 45%, S 37%"}, {"frequency_cm-1": 349, "symmetry": "A″ (∥ b)", "relative_intensity": 35, "raman_active": true, "kinetic_energy": "Si 88%"}, {"frequency_cm-1": 357, "symmetry": "A′ (⊥ b)", "relative_intensity": 90, "raman_active": true, "kinetic_energy": "Si 73%"}, {"frequency_cm-1": 434, "symmetry": "A′ (⊥ b)", "relative_intensity": 100, "raman_active": true, "kinetic_energy": "Si 60%, S 39%", "motion": "stretches Si–S"}]}, "structure": {"cell": {"a": 8.384, "b": 8.391, "c": 6.968, "beta": 125.8}, "sites": [["Cu", "4b", 0, 0.225, 0], ["Mg", "2a", 0.4545, 0, 0.4455], ["Si", "2a", 0.0048, 0, 0.4664], ["Te", "2a", 0.6314, 0, 0.2041], ["Te", "4b", 0.1253, 0.2365, 0.7413], ["S", "2a", 0.0916, 0, 0.2256]], "relaxed_in": "r²SCAN+rVV10", "starting_structure": "a calculated one from the Open Quantum Materials Database"}, "ground_state": {"method": "r²SCAN+rVV10", "program": "dft", "energy_above_hull_meV_per_atom": 87, "magnetic_order": "none"}, "notes_on_the_results": {"notes": ["The second strongest line, at 357 cm⁻¹, is 90% as strong as the strongest, so a small error could make them change places.", "The Born charges, as means over directions and each element's atoms, are 0.72 for Cu, 2.18 for Mg, 2.47 for Si, −1.33 for Te and −2.11 for S. A line's dipole needn't follow from the mean Born charges, since their principal values run from −1.85 to −0.78 for Te and from −2.90 to −1.50 for S."]}, "run_times": {"this_property": ["r²SCAN+rVV10 finite-difference Γ-point phonons with their ground state (8 atoms, 120 k-points): 99 s on 16 vCPUs (AMD EPYC).", "r²SCAN DFPT permittivity and Born charges with their ground state (8 atoms, 120 k-points, further k-points of its own for the field's response): 58 s on 16 vCPUs (AMD EPYC).", "Together these used 42 vCPU-minutes."]}}